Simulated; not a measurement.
{"material": "amorphous Ta₅₉Lu₂₂Si₁₉ oxide", "nominal_atomic_percent": {"Lu": 6.91, "O": 68.6, "Si": 5.97, "Ta": 18.52}, "how_its_cells_were_made": "The learned potential PET-MAD-S 1.6 cooled 6 melts of about 102 atoms (starting temperature 4200 to 4500 K) at 91 to 99 K/ps, with its pressure corrected to DFT's, to 45% of their starting temperature, and then to 300 K in a few ps. VASP, in r²SCAN+rVV10 without spin, then relaxed each glass's atoms and volume at 0 K. Springs kept the hot anions from pairing. So fast a quench leaves more disorder than a real glass has, and the composition may really crystallise or unmix.", "cell": "Number 4 of 5. One cell's values scatter about the glass's.", "atoms_in_the_cell": {"Lu": 7, "O": 70, "Si": 6, "Ta": 19}, "structure": {"method": "A learned potential's quench, last relaxed in r²SCAN+rVV10 by our DFT code.", "cubic_cell_side_angstrom": 11.104, "positions_angstrom": {"Lu": [[2.85, 6.57, 7.84], [5.6, 5.34, 10.83], [7.49, 8.64, 0.61], [9.13, 5.54, 0.79], [7.33, 3.84, 3.39], [9.52, 8.71, 5.68], [0.86, 9.34, 8.22]], "O": [[0.83, 10.76, 9.81], [3.62, 3.49, 4.62], [9.74, 1.24, 8.48], [2.05, 5.49, 6.06], [4.12, 1.23, 5.92], [2.24, 2.96, 6.93], [5.14, 7.15, 0.96], [1.21, 0.24, 2.15], [6.72, 8.31, 2.66], [8.76, 2.49, 4.51], [2.6, 7.0, 0.63], [8.04, 4.78, 5.7], [5.56, 2.69, 2.68], [0.53, 9.18, 0.88], [3.16, 9.74, 0.36], [3.91, 1.69, 8.57], [10.89, 9.01, 3.7], [9.66, 3.92, 10.54], [0.59, 7.19, 7.83], [9.2, 7.67, 1.53], [6.9, 5.5, 7.93], [2.11, 10.77, 7.32], [6.06, 5.55, 4.4], [4.65, 7.91, 4.05], [4.61, 10.07, 8.71], [4.39, 6.57, 9.53], [9.69, 6.64, 9.63], [10.41, 4.89, 7.79], [2.57, 8.3, 9.17], [6.23, 8.17, 7.86], [10.68, 1.33, 0.29], [1.09, 5.57, 9.63], [4.76, 9.93, 6.21], [3.13, 4.21, 9.13], [1.92, 4.32, 0.61], [10.87, 3.93, 5.29], [7.44, 6.51, 10.55], [1.08, 1.89, 4.24], [2.29, 10.45, 4.3], [4.35, 3.77, 0.55], [3.42, 1.37, 3.01], [10.1, 6.73, 4.84], [5.92, 0.29, 4.04], [2.79, 1.34, 0.32], [8.93, 7.02, 7.11], [3.83, 5.71, 2.66], [2.91, 8.09, 6.05], [0.12, 6.16, 1.51], [9.13, 10.27, 10.95], [7.86, 8.82, 9.44], [9.51, 4.12, 2.59], [9.97, 1.12, 2.71], [4.8, 6.36, 6.54], [8.24, 1.38, 10.42], [8.64, 10.34, 4.58], [1.41, 4.44, 3.35], [9.75, 9.71, 7.83], [0.47, 9.08, 6.05], [6.92, 5.44, 1.92], [4.79, 3.83, 7.27], [1.63, 7.41, 3.21], [7.85, 2.27, 1.48], [6.86, 3.69, 10.43], [6.93, 8.55, 5.25], [7.77, 10.51, 1.97], [5.68, 8.99, 10.5], [7.0, 10.84, 8.54], [1.02, 2.9, 9.61], [5.73, 1.37, 0.22], [6.21, 3.1, 5.24]], "Si": [[6.13, 9.45, 8.97], [3.5, 3.1, 7.94], [1.95, 0.73, 3.47], [1.82, 4.21, 10.12], [7.06, 2.3, 11.1], [10.94, 6.1, 8.74]], "Ta": [[4.29, 2.11, 1.2], [10.98, 8.02, 2.11], [4.89, 2.01, 4.43], [3.76, 8.02, 10.67], [5.52, 6.66, 2.79], [7.07, 9.95, 3.78], [10.29, 2.8, 3.68], [2.02, 5.67, 2.02], [9.74, 5.4, 6.04], [5.15, 8.19, 5.86], [10.36, 2.38, 9.89], [1.69, 8.72, 4.73], [3.83, 0.1, 7.45], [1.89, 3.9, 5.24], [8.81, 10.74, 9.08], [1.67, 10.83, 0.35], [6.03, 4.87, 6.28], [7.84, 7.0, 8.7], [9.0, 0.69, 1.21]]}}, "density": {"method": "The volume that VASP's r²SCAN+rVV10 gave after the learned potential's quench.", "known_error": "It was 4% from the measured density (root mean square) in 45 oxide glasses and dense films.", "g_per_cm3": 7.22}, "thermal_conductivity": {"method": "Calculated by the harmonic theory of Allen and Feldman, in r²SCAN+rVV10 without spin, by our plane-wave PAW DFT code. That relaxed the cell's atoms again at its volume, to 0.003 eV/Å, and found its force constants by perturbation theory, at 500 eV and Γ. They were interpolated to 4×4×4 wavevectors, with the long-ranged forces of the Born charges. A mode's diffusivity sums its couplings to the others by the heat flux, and we gave that sum's delta function a Gaussian's standard deviation of 1.1 meV, which is four spacings of the lower half of the modes. The modes have Bose–Einstein statistics, and the structure is frozen at every temperature. Anharmonicity, the long free paths of sound waves, any electrons' heat and a film's interfaces are left out.", "known_error": "It usually reads low, and it failed its check on films. For about 55 bulk oxide glasses at room temperature, it gave a median 0.8 of the measured value, and 0.65 to 1.1 for eight in ten. About a quarter of those were measured as diffusivities, which we multiplied by our own heat capacities. For 19 oxide and nitride films the median was 0.8 too, but that range was 0.5 to 1.6, and it predicted the changes between one laboratory's films no better than assuming none. In–Zn and In–Ga–Zn oxides read 0.45 to 0.75, and no oxide of Hf or Zr could be checked. Other temperatures are nearly unchecked, and the cold values can be much lower still, as Si₃N₄'s was at 100 K.", "at_300_k_w_per_m_k": 0.634, "along_x_y_and_z_at_300_k_w_per_m_k": [0.645, 0.635, 0.624], "by_temperature_w_per_m_k": {"100 K": 0.336, "150 K": 0.448, "200 K": 0.53, "250 K": 0.59, "300 K": 0.634, "400 K": 0.694, "500 K": 0.729, "600 K": 0.751}}, "dielectric_response": {"method": "Perturbation theory in r²SCAN+rVV10 by our DFT code, on a shifted 2×2×2 mesh, with the ions' part from the harmonic modes at Γ. One soft mode can dominate that part in a cell.", "known_error": "These weren't themselves checked against measurements. In 356 oxide cells both constants were a median 2% above those of a method in VASP, whose static constant erred by about 25% against measured oxides. That one was 1.6 to 1.8 times too high for five of nine films with much La or Zr, and only 0.4 to 0.6 of the four highest measured constants, those of Nb₂O₅, SrTa₂O₆, LaLuO₃ and a bismuth borate.", "electronic_dielectric_constant": 3.85, "static_dielectric_constant": 16.8, "mean_born_charges_e": {"Lu": 4.01, "O": -2.26, "Si": 3.66, "Ta": 5.68}}, "notes_on_the_results": {"remarks": ["One melt gave no relaxation. The relaxation stalled."]}, "run_times": ["r²SCAN+rVV10 relaxation, perturbation theory with a field and Allen–Feldman sums in our DFT code (102 atoms): 645 s on 16 vCPUs (AMD EPYC)."]}